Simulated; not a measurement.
{"formula": "Cu2CdGeTe4", "space_group": "I-42m", "property": "lattice thermal conductivity", "of": {"temperature_K": 300}, "method": {"name": "the phonons' Boltzmann equation with three-phonon, four-phonon and isotope scattering, and wave-like tunnelling between branches, on forces from r²SCAN+rVV10", "program": "The DFT code, phono3py 4.13 and FourPhonon 1.3, with our own scripts for the force constants", "known_error": "In our test of r²SCAN near 300 K on 44 crystals that are bonded in three dimensions, it lay typically 13% above single crystals' measured values and 50% above polycrystals', and one in ten was off by a factor of 2."}, "notes": ["The crystal is taken as perfectly ordered, and any mixing of its elements on one kind of site, as in a solid solution, would usually lower the conductivity, and greatly if their masses differ widely.", "The conductivity is a mean over directions, for the perfect lattice as it is at 0 K, whether or not that survives to this temperature.", "The force constants were fitted to the forces in 140 randomly displaced supercells, without the long-range forces of Born charges, for which the crystal's gap in r²SCAN+rVV10 is too narrow.", "The strongest bonds set the cubic forces' share, which says little of a loosely held atom.", "The carriers' medians are weighted by the heat that each mode carries, and that of the free path needn't be the product of the other two. These medians follow whichever modes still carry the heat, so more scattering can raise them.", "Branches are counted from the lowest at each wavevector.", "The phonons' mesh has 1,210 wavevectors, and a listed mode's share of the heat is that of all its equivalent wavevectors together. The modes nearest Γ also stand for the longer waves that the mesh misses, so their shares, and those of the lowest frequencies, depend on the mesh. The four-phonon rates are sampled at random, so the lifetime and share of a mode that is scattered mostly that way can be far off.", "Tunnelling between branches is in the conductivity, and is left out of the shares of the heat and of the medians. Tunnelling isn't calculated again for any figure in grains, with one isotope or without four-phonon scattering.", "The grains' walls are taken to scatter every phonon.", "Wavevectors q are in the reciprocal axes of the conventional cell.", "The values leave out spin–orbit coupling.", "The remaining notes are on the crystal's structure and ground state.", "r²SCAN+rVV10 puts Cu's and Ag's filled d levels too high, so such a compound's gap is typically 0.6 to 1.1 eV too narrow, and can close.", "With spin–orbit coupling a gap in r²SCAN+rVV10 is usually too narrow, so it needn't be nearer the real one than the gap without."], "values": {"conductivity_W_per_m_K": 4.9, "conductivity_by_axis_W_per_m_K": {"a": 5.3, "b": 5.3, "c": 4.0}, "isotopically_pure_conductivity_W_per_m_K": 5.0, "conductivity_in_100_nm_grains_W_per_m_K": 2.5, "lattice_thermal_diffusivity_mm2_per_s": 3.4, "isochoric_heat_capacity_MJ_per_m3_K": 1.42, "heat_carriers": {"median_free_path_nm": 87, "median_speed_km_per_s": 1.9, "median_lifetime_ps": 48, "percent_of_heat_capacity_that_carries_half_the_heat": 0.82}, "frequency_below_which_heat_is_carried_cm-1": {"50%": 28, "90%": 74}, "percent_of_heat_by_frequency_cm-1": {"0 to 20": 31, "20 to 30": 22, "30 to 40": 16, "40 to 50": 9, "50 to 60": 6, "60 to 70": 4, "70 to 80": 3, "80 to 90": 3, "90 to 100": 2, "over 100": 4}, "percent_of_heat_by_branch": {"1": 27, "2": 26, "3": 20, "4": 3, "5": 6, "6": 3, "7 to 24": 15}, "modes_that_carry_the_most_heat": [{"branch": 3, "at": "q = (1/11, 0, 0)", "equivalent_wavevectors": 4, "frequency_cm-1": 17, "speed_km_per_s": 3.5, "lifetime_ps": 200, "percent_of_heat": 5.4}, {"branch": 1, "at": "q = (1/11, 0, 0)", "equivalent_wavevectors": 4, "frequency_cm-1": 11, "speed_km_per_s": 2.2, "lifetime_ps": 320, "percent_of_heat": 3.3}, {"branch": 2, "at": "q = (1/11, 0, 0)", "equivalent_wavevectors": 4, "frequency_cm-1": 11, "speed_km_per_s": 2.2, "lifetime_ps": 300, "percent_of_heat": 3.1}, {"branch": 3, "at": "q = (0, 0, 1/5)", "equivalent_wavevectors": 2, "frequency_cm-1": 19, "speed_km_per_s": 3.4, "lifetime_ps": 210, "percent_of_heat": 3.1}, {"branch": 3, "at": "q = (1/11, 0, 1/5)", "equivalent_wavevectors": 8, "frequency_cm-1": 28, "speed_km_per_s": 3.6, "lifetime_ps": 56, "percent_of_heat": 3.0}, {"branch": 3, "at": "q = (1/11, 1/11, 0)", "equivalent_wavevectors": 4, "frequency_cm-1": 27, "speed_km_per_s": 3.7, "lifetime_ps": 100, "percent_of_heat": 2.8}, {"branch": 2, "at": "q = (1/11, 0, 1/5)", "equivalent_wavevectors": 8, "frequency_cm-1": 16, "speed_km_per_s": 2.1, "lifetime_ps": 150, "percent_of_heat": 2.7}, {"branch": 1, "at": "q = (1/11, 0, 1/5)", "equivalent_wavevectors": 8, "frequency_cm-1": 11, "speed_km_per_s": 1.4, "lifetime_ps": 310, "percent_of_heat": 2.6}], "heat_capacity_weighted_anharmonic_linewidth_percent_of_frequency": 1.7, "cubic_forces_at_classical_thermal_displacements_percent_of_harmonic": 22, "four_phonon_percent_of_heat_carrying_phonons_scattering": 18, "tunnelling_percent_of_conductivity": 2}, "structure": {"cell": {"a": 6.151, "c": 11.918}, "sites": [["Cu", "4d", 0, 0.5, 0.25], ["Cd", "2a", 0, 0, 0], ["Ge", "2b", 0, 0, 0.5], ["Te", "8i", 0.2359, 0.2359, 0.3622]], "relaxed_in": "r²SCAN+rVV10", "starting_structure": "a calculated one from the Materials Project"}, "ground_state": {"method": "r²SCAN+rVV10", "program": "dft", "energy_above_hull_meV_per_atom": 13, "magnetic_order": "none"}, "notes_on_the_results": {"notes": ["The conductivity would be 26% higher without four-phonon scattering, and 1% lower in the relaxation-time approximation.", "Our own correction for the longest sound waves, which phono3py's mesh samples poorly, gives 13% of the conductivity.", "A separate calculation of its harmonic spectrum, by frozen waves, found no imaginary mode at its own wavevectors."]}, "run_times": {"this_property": ["Drawing of randomly displaced supercells: 1 s on 4 vCPUs (AMD EPYC).", "r²SCAN+rVV10 single point, 128 runs: from 17 s (24 atoms, 12 k-points) to 2.0 min (32 atoms, 12 k-points) on 16 vCPUs, summing to 1.9 h.", "r²SCAN+rVV10 single point, 16 runs (24 atoms, 9 k-points): 50 to 79 s each on 4 vCPUs, summing to 17 min.", "phono3py and FourPhonon, phonon Boltzmann transport with three-phonon scattering and randomly sampled four-phonon processes, after a fit of force constants to given forces (8 atoms, 1,210 three-phonon q-points): 2.9 min on 16 vCPUs (Intel Xeon).", "Together these used 31 vCPU-hours."]}}